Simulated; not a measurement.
{"formula": "Ca2FeO3Cl", "space_group": "P4/nmm", "property": "Bader charges", "method": {"name": "r²SCAN+U (U = 2.5 eV on Fe), with Bader's analysis of the density", "program": "our DFT code", "known_error": "In our tests on over 100 crystals, our DFT code's and VASP's mean charges of an element differed by 0.01 e in the median, and by about 0.3 e at most, in perchlorates, where our DFT code's match a calculation with all the electrons."}, "notes": ["A Bader charge is not an oxidation state: in a salt it's usually smaller, and in an alloy it also counts how the atoms share the space.", "Our own script averages the atoms' charges, and gives any maximum of the density on a bond between two like atoms of a non-metal or metalloid to those atoms.", "The remaining notes are on the crystal's structure and ground state.", "In our tests on oxides, the gap in r²SCAN with a U missed measured ones by 0.5 eV on average, and was about as often too wide as too narrow.", "r²SCAN+U can choose the wrong magnetic order, or give one to a crystal that really has none."], "values": {"mean_charges_e": {"Ca": 1.6, "Fe": 1.82, "O": -1.4, "Cl": -0.82}, "mean_basin_volumes_Å3": {"Ca": 12.3, "Fe": 7.6, "O": 13.8, "Cl": 27.3}}, "structure": {"origin_choice": 2, "cell": {"a": 3.831, "c": 13.763}, "sites": [["Ca", "2c", 0.25, 0.25, 0.0934], ["Ca", "2c", 0.25, 0.25, 0.3376], ["Fe", "2c", 0.25, 0.25, 0.7945], ["O", "2c", 0.25, 0.25, 0.932], ["O", "4f", 0.75, 0.25, 0.2302], ["Cl", "2c", 0.25, 0.25, 0.5791]], "relaxed_in": "r²SCAN+U (U = 2.5 eV on Fe)", "starting_structure": "a measured one from the Crystallography Open Database"}, "ground_state": {"method": "r²SCAN+U", "program": "our DFT code", "energy_above_hull_meV_per_atom": 6, "magnetic_order": "antiferromagnetic"}, "run_times": {"this_property": ["Our DFT code, r²SCAN+U single point with Bader charges (28 atoms, 100 k-points, spin-polarised): 30 s on 16 vCPUs (AMD EPYC)."]}}